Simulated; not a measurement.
{"formula": "Sc2Pd4Sn3", "space_group": "P-3m1", "property": "electric field gradients and quadrupole couplings", "method": {"name": "r²SCAN", "program": "our DFT code", "known_error": "In our tests on 74 crystals, 83 quadrupole couplings of various elements lay typically 10% from the measured ones, and within 25% four times in five, though small ones can be far off."}, "notes": ["The gradients are for atoms at rest. Vzz is the tensor's principal value of largest size. A coupling is the size of eQVzz/h, for the isotope's tabulated quadrupole moment Q (Stone, IAEA, INDC(NDS)-0833, 2021). A site's number counts its element's sites in the structure's order.", "Spin–orbit coupling is left out, which can move the gradients at and beside Sn. In our tests it moved some heavy elements' by next to nothing, and Bi's in Bi₂Se₃ by over half."], "caution": "Some of these results are doubtful; see the notes after them.", "values": {"sites": {"Sc": {"Vzz_1e21_V_per_m2": 0.34, "asymmetry": 0.0, "Vzz_axis": "along c (towards a neighbouring Pd)", "isotope": "45Sc", "quadrupole_coupling_size_MHz": 1.81, "highest_NQR_line_MHz": 0.387}, "Pd1": {"Vzz_1e21_V_per_m2": 0.26, "asymmetry": 0.0, "isotope": "105Pd", "quadrupole_coupling_size_MHz": 4.1, "highest_NQR_line_MHz": 1.23}, "Pd2": {"Vzz_1e21_V_per_m2": 1.51, "asymmetry": 0.0, "isotope": "105Pd", "quadrupole_coupling_size_MHz": 24.0, "highest_NQR_line_MHz": 7.21}, "Sn1": {"Vzz_1e21_V_per_m2": 2.92, "asymmetry": 0.0}, "Sn2": {"Vzz_1e21_V_per_m2": -17.4, "asymmetry": 0.0}}}, "structure": {"cell": {"a": 4.74, "c": 8.525}, "sites": [["Sc", "2d", "1/3", "2/3", 0.2173], ["Pd", "2c", 0, 0, 0.3277], ["Pd", "2d", "1/3", "2/3", 0.8952], ["Sn", "1a", 0, 0, 0], ["Sn", "2d", "1/3", "2/3", 0.5795]], "relaxed_in": "r²SCAN", "starting_structure": "a calculated one from the Alexandria database"}, "ground_state": {"method": "r²SCAN", "program": "our DFT code", "energy_above_hull_meV_per_atom": 113, "magnetic_order": "none"}, "notes_on_the_results": {"notes": ["The gradient at Pd1 and Pd2 is what is left of large parts that cancel. In our repeats of gradients over 0.3 × 10²¹ V/m² that passed our other checks, our DFT code's and VASP's sizes differed by over a quarter at 3 of 36 sites of Pd and 12 of 55 of Pt.", "At Pd1, Pd2, Sn1 and Sn2, a coarser mesh of k-points may change the gradient by up to a quarter, or by 0.04 × 10²¹ V/m² where it is small."]}, "run_times": {"this_property": ["Our DFT code, r²SCAN single point with electric field gradients, 2 runs (9 atoms): 15 s (1,536 k-points) and 17 s (2,890 k-points) on 16 vCPUs (Intel Xeon)."]}}